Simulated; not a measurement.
{"material": "VNi₂Ga on ZnSe(001)", "family": "metallic compounds on III–V and II–VI semiconductors", "design": {"semiconductor": "ZnSe", "face": "(001)", "contact": "VNi2Ga"}, "name": "VNi₂Ga on ZnSe(001)", "semiconductor": "ZnSe", "semiconductor_face": "(001)", "contact": "VNi2Ga", "contact_structure": "relaxed from COD 1522462", "contact_space_group": "Fm-3m", "spin": "none, so any magnetic order is left out", "terminating_element": null, "segregated_element": null, "method": "Periodic cells of alternating semiconductor and contact, each with two interfaces and its own orientation of the contact, which takes the strain. The learned potential PET-MAD chose each cell's endings and arrangement. Our DFT code then relaxed all but the semiconductor's middle in r²SCAN (PAW, 480 eV). A barrier joins r²SCAN's Fermi level to the bulk's HSE06 band edges through the electrostatic potential in that middle, with spin–orbit coupling in the valence edge. It and the interface energy are means of the cell's two interfaces. The interface energy is against the bulk semiconductor and the strained contact, whose strain energy is the learned potential's, at the chemical potentials given, which are in the middle of any range that is left free, and against the pure element for any added atoms. That with no reservoir has each cell at the potentials that favour it least, of those that the two crystals allow. A relaxation has settled once its forces are under 0.12 eV/Å and the next step promises under 0.03 eV, or once they are under 0.35 eV/Å and two steps have gained under 0.03 eV.", "check_against_measurements": {"summary": "This method failed its comparison with measurements on such contacts. Against 47 published barriers of cleanly laid contacts on III–V crystals, nearly all pure metals and two on an antimony-covered face, it was 0.30 eV off (root mean square), and 0.19 eV too low on average. The difference between two contacts on one crystal was 0.22 eV off, which is worse than the 0.17 eV of predicting none, though the difference between two semiconductors under one metal did beat that. These compounds, the ordered alloys and interface energies are unchecked. So these values are this method's, and aren't known to be a real contact's.", "properties": {}}, "notes": ["with one cell, the barrier is that of the arrangement found, and another search could give a different one", "every interface is clean and at 0 K; the search lets the outer 3 to 4 Å of each crystal mix, which for a reactive metal can take up most or all of the contact, as that may be only 11 Å thick", "the search is short and can miss the lowest arrangement, and the barriers have no image lowering or band bending", "the k-mesh is shifted to leave out the zone's centre, so states at a band's very edge aren't sampled; a negative barrier means that the Fermi level lies in the band, and its size is rough", "VASP supplied the band edges' small steps from the k-mesh to the true extrema, and the spin–orbit shift", "the comparison with measurements above has no II–VI crystal; in a separate one, electron barriers on ZnS, ZnTe and CdTe were nearly 0.4 eV too low"], "caution": "Some of these results are doubtful; see the notes after them.", "electron_barrier_eV": 0.64, "hole_barrier_eV": 1.65, "hse06_band_gap_eV": 2.29, "interface_energy_J_per_m2": 0.62, "interface_energy_with_no_reservoir_J_per_m2": 1.09, "values_are": "means over the cells", "cells_without_a_result": 0, "barrier_standard_error_eV": 0.14, "barrier_standard_error_is": "from the 0.14 eV by which such a contact's cells usually scatter", "chemical_potentials_against_the_elements_eV": {"Zn": -0.85, "Se": -0.85, "V": -0.41, "Ni": -0.2, "Ga": -0.41}, "cells": [{"contact_face": "(100)", "contact_strains_percent": [-1.3, -1.3], "area_angstrom2": 64.2, "formula": "Ga16Ni33Se36V16Zn32", "electron_barrier_eV": 0.64, "hole_barrier_eV": 1.65, "interface_energy_J_per_m2": 0.62, "rough_electron_barriers_at_the_semiconductors_upper_and_lower_faces_from_the_field_in_its_middle_eV": [0.77, 0.52], "k_mesh": [4, 4, 1], "largest_force_eV_per_angstrom": 0.051, "relaxation_settled": true, "thickest_mixed_layer_angstrom": 0.0, "contact_atoms": 65, "contact_atoms_over_3.6_angstrom_from_the_semiconductors": 48, "structure_from_the_learned_potential": {"lattice_angstrom": [[8.015, 0.0, 0.0], [0.0, 8.015, 0.0], [2.005, -2.009, 36.742]], "species": ["Ni", "Ni", "Ni", "Ni", "Ni", "Ni", "Ni", "Ni", "V", "V", "Ga", "V", "V", "Ga", "Ga", "Ga", "Ni", "Ni", "Ni", "Ni", "Ni", "Se", "Se", "Se", "Se", "Zn", "Zn", "Zn", "Zn", "Se", "Se", "Se", "Se", "Zn", "Zn", "Zn", "Zn", "Se", "Se", "Se", "Se", "Zn", "Zn", "Zn", "Zn", "Se", "Se", "Se", "Se", "Zn", "Zn", "Zn", "Zn", "Se", "Se", "Se", "Se", "Zn", "Zn", "Zn", "Zn", "Se", "Se", "Se", "Se", "Zn", "Zn", "Zn", "Zn", "Se", "Se", "Se", "Se", "Zn", "Zn", "Zn", "Zn", "Se", "Se", "Se", "Se", "Zn", "Zn", "Zn", "Zn", "Se", "Se", "Se", "Se", "Ni", "Ni", "Ni", "Ni", "Ga", "Ga", "Ga", "Ga", "V", "V", "V", "V", "Ni", "Ni", "Ni", "Ni", "Ni", "Ni", "Ni", "Ni", "V", "V", "V", "V", "Ga", "Ga", "Ga", "Ga", "Ni", "Ni", "Ni", "Ni", "Ni", "Ni", "Ni", "Ni", "V", "V", "V", "V", "Ga", "Ga", "Ga", "Ga"], "cartesian_positions_angstrom": [[3.989, 8.014, -15.489], [3.989, 4.009, -15.488], [0.027, 8.017, -15.486], [0.025, 4.015, -15.49], [6.012, 1.998, -15.497], [6.015, 6.005, -15.416], [2.008, 6.006, -15.433], [2.006, 1.995, -15.312], [7.924, 2.009, -13.99], [4.1, 2.004, -13.988], [6.013, 4.007, -13.997], [7.99, 6.013, -13.978], [4.035, 6.01, -13.978], [6.013, 8.006, -13.998], [2.008, 7.95, -13.976], [2.005, 4.06, -13.979], [-0.006, 0.014, -12.664], [8.007, 4.007, -12.663], [4.022, 0.008, -12.662], [4.02, 4.003, -12.663], [2.003, 1.997, -12.648], [0.009, 6.015, -11.371], [3.998, 6.01, -11.371], [7.928, 2.007, -11.364], [4.093, 2.003, -11.364], [6.01, 6.011, -9.968], [2.004, 2.005, -9.941], [2.003, 6.012, -9.932], [6.01, 2.003, -9.751], [2.005, 4.002, -8.542], [2.005, 0.008, -8.542], [6.013, 4.049, -8.496], [6.013, 7.973, -8.494], [3.991, 4.01, -7.078], [3.99, -0.001, -7.077], [0.021, -0.001, -7.076], [0.02, 4.01, -7.077], [4.002, 6.012, -5.681], [4.006, 2.004, -5.685], [0.005, 6.011, -5.68], [0.001, 2.004, -5.685], [6.011, 2.004, -4.25], [6.011, 6.011, -4.25], [2.004, 2.004, -4.25], [2.004, 6.011, -4.25], [6.011, 4.007, -2.834], [6.011, 8.014, -2.834], [2.004, 4.007, -2.834], [2.004, 8.014, -2.834], [0.0, 8.014, -1.417], [0.0, 4.007, -1.417], [4.007, 8.014, -1.417], [4.007, 4.007, -1.417], [0.0, 2.004, 0.0], [0.0, 6.011, 0.0], [4.007, 2.004, 0.0], [4.007, 6.011, 0.0], [2.004, 6.011, 1.417], [2.004, 2.004, 1.417], [6.011, 6.011, 1.417], [6.011, 2.004, 1.417], [2.004, 8.014, 2.834], [2.004, 4.007, 2.834], [6.011, 8.014, 2.834], [6.011, 4.007, 2.834], [4.007, 4.007, 4.25], [4.007, 8.014, 4.25], [0.0, 4.007, 4.25], [0.0, 0.0, 4.25], [4.005, 6.01, 5.678], [4.005, 2.003, 5.677], [-0.002, 6.011, 5.678], [-0.002, 2.003, 5.677], [2.002, 2.001, 7.078], [6.009, 2.001, 7.078], [2.002, 6.009, 7.079], [6.009, 6.009, 7.079], [2.0, -0.002, 8.516], [1.999, 4.005, 8.516], [6.007, -0.002, 8.516], [6.007, 4.005, 8.516], [-0.004, 4.011, 9.91], [8.01, 0.004, 9.909], [4.003, 4.011, 9.909], [4.003, 0.003, 9.91], [0.003, 2.004, 11.351], [0.002, 6.013, 11.351], [4.01, 6.011, 11.35], [4.009, 2.005, 11.35], [6.012, 1.996, 12.644], [6.012, 6.005, 12.645], [2.007, 6.006, 12.644], [2.007, 1.996, 12.645], [6.012, 4.0, 13.956], [1.999, 4.002, 13.955], [2.015, 8.008, 13.959], [5.999, -0.006, 13.96], [4.008, 6.004, 13.949], [-0.001, 1.995, 13.947], [0.0, 5.999, 13.947], [4.008, 1.99, 13.949], [4.006, 3.994, 15.353], [0.0, 3.995, 15.376], [4.008, 8.001, 15.398], [8.016, 8.001, 15.349], [2.004, 2.003, 15.456], [2.003, 6.007, 15.459], [6.021, 6.006, 15.459], [6.02, 2.0, 15.462], [1.98, 8.01, 16.898], [2.004, 4.002, 16.9], [6.034, 8.008, 16.898], [6.012, 4.001, 16.899], [0.004, 1.984, 16.893], [0.004, 6.008, 16.894], [4.009, 2.01, 16.877], [4.011, 5.981, 16.875], [2.013, 2.004, 18.356], [2.014, 6.009, 18.353], [6.009, 2.001, 18.351], [6.008, 6.004, 18.354], [4.009, 8.003, 18.271], [4.012, 3.997, 18.369], [0.004, 8.006, 18.411], [0.005, 3.998, 18.349], [0.002, 5.993, 19.804], [0.0, 2.006, 19.804], [4.009, 6.03, 19.809], [4.01, 1.969, 19.809], [5.969, 8.009, 19.824], [6.012, 4.001, 19.82], [2.051, 8.011, 19.826], [2.011, 4.005, 19.82]]}, "structure_relaxed_in_r2scan": {"lattice_angstrom": [[8.015, 0.0, 0.0], [0.0, 8.015, 0.0], [2.004, -2.01, 36.771]], "species": ["Ni", "Ni", "Ni", "Ni", "Ni", "Ni", "Ni", "Ni", "V", "V", "Ga", "V", "V", "Ga", "Ga", "Ga", "Ni", "Ni", "Ni", "Ni", "Ni", "Se", "Se", "Se", "Se", "Zn", "Zn", "Zn", "Zn", "Se", "Se", "Se", "Se", "Zn", "Zn", "Zn", "Zn", "Se", "Se", "Se", "Se", "Zn", "Zn", "Zn", "Zn", "Se", "Se", "Se", "Se", "Zn", "Zn", "Zn", "Zn", "Se", "Se", "Se", "Se", "Zn", "Zn", "Zn", "Zn", "Se", "Se", "Se", "Se", "Zn", "Zn", "Zn", "Zn", "Se", "Se", "Se", "Se", "Zn", "Zn", "Zn", "Zn", "Se", "Se", "Se", "Se", "Zn", "Zn", "Zn", "Zn", "Se", "Se", "Se", "Se", "Ni", "Ni", "Ni", "Ni", "Ga", "Ga", "Ga", "Ga", "V", "V", "V", "V", "Ni", "Ni", "Ni", "Ni", "Ni", "Ni", "Ni", "Ni", "V", "V", "V", "V", "Ga", "Ga", "Ga", "Ga", "Ni", "Ni", "Ni", "Ni", "Ni", "Ni", "Ni", "Ni", "V", "V", "V", "V", "Ga", "Ga", "Ga", "Ga"], "cartesian_positions_angstrom": [[3.996, 8.023, -15.492], [3.997, 4.0, -15.492], [0.015, 8.026, -15.49], [0.014, 4.004, -15.494], [6.01, 2.0, -15.481], [6.012, 6.006, -15.398], [2.006, 6.008, -15.431], [2.005, 1.999, -15.35], [7.963, 2.003, -13.982], [4.061, 2.002, -13.982], [6.012, 4.003, -14.007], [7.999, 6.011, -13.969], [4.026, 6.01, -13.968], [6.012, 8.013, -14.008], [2.006, 7.958, -13.991], [2.005, 4.059, -13.994], [-0.01, 0.004, -12.682], [8.006, 4.004, -12.682], [4.019, 0.003, -12.682], [4.018, 4.003, -12.682], [2.004, 2.004, -12.647], [0.01, 6.011, -11.36], [4.001, 6.01, -11.36], [7.924, 2.004, -11.34], [4.099, 2.003, -11.339], [6.013, 6.011, -9.987], [2.005, 2.004, -9.954], [2.005, 6.011, -9.955], [6.012, 2.003, -9.765], [2.005, 4.004, -8.526], [2.005, 0.004, -8.526], [6.012, 4.049, -8.479], [6.012, 7.972, -8.479], [3.991, 4.009, -7.084], [3.991, -0.002, -7.083], [0.019, -0.002, -7.084], [0.019, 4.009, -7.084], [4.002, 6.011, -5.666], [4.006, 2.004, -5.671], [0.006, 6.011, -5.667], [0.002, 2.004, -5.671], [6.011, 2.004, -4.25], [6.011, 6.011, -4.25], [2.004, 2.004, -4.25], [2.004, 6.011, -4.25], [6.011, 4.007, -2.834], [6.011, 8.014, -2.834], [2.004, 4.007, -2.834], [2.004, 8.014, -2.834], [0.0, 8.014, -1.417], [0.0, 4.007, -1.417], [4.007, 8.014, -1.417], [4.007, 4.007, -1.417], [0.0, 2.004, 0.0], [0.0, 6.011, 0.0], [4.007, 2.004, 0.0], [4.007, 6.011, 0.0], [2.004, 6.011, 1.417], [2.004, 2.004, 1.417], [6.011, 6.011, 1.417], [6.011, 2.004, 1.417], [2.004, 8.014, 2.834], [2.004, 4.007, 2.834], [6.011, 8.014, 2.834], [6.011, 4.007, 2.834], [4.007, 4.007, 4.25], [4.007, 8.014, 4.25], [0.0, 4.007, 4.25], [0.0, 0.0, 4.25], [4.007, 6.01, 5.663], [4.007, 2.003, 5.663], [-0.0, 6.01, 5.663], [-0.0, 2.003, 5.663], [2.003, 2.002, 7.084], [6.01, 2.002, 7.084], [2.003, 6.009, 7.084], [6.01, 6.009, 7.084], [2.003, -0.002, 8.496], [2.003, 4.005, 8.498], [6.01, -0.002, 8.496], [6.01, 4.005, 8.497], [-0.001, 4.006, 9.922], [8.014, -0.002, 9.92], [4.006, 4.005, 9.922], [4.007, -0.002, 9.921], [0.002, 2.0, 11.326], [0.002, 6.01, 11.326], [4.009, 6.009, 11.327], [4.008, 2.0, 11.327], [6.012, 1.996, 12.66], [6.012, 6.008, 12.66], [2.006, 6.008, 12.66], [2.005, 1.996, 12.66], [6.018, 4.002, 13.958], [1.997, 4.003, 13.957], [2.01, 8.009, 13.964], [6.005, -0.005, 13.964], [4.009, 6.0, 13.921], [0.001, 1.994, 13.918], [0.001, 6.008, 13.918], [4.009, 2.001, 13.921], [4.007, 3.999, 15.366], [-0.0, 4.0, 15.4], [4.008, 8.006, 15.41], [8.014, 8.007, 15.372], [2.005, 2.002, 15.444], [2.005, 6.006, 15.446], [6.016, 6.005, 15.446], [6.015, 2.0, 15.448], [1.996, 8.009, 16.906], [2.012, 4.001, 16.904], [6.021, 8.008, 16.906], [6.006, 4.0, 16.904], [0.003, 1.986, 16.885], [0.003, 6.014, 16.885], [4.009, 2.013, 16.879], [4.01, 5.985, 16.878], [2.005, 2.004, 18.363], [2.006, 6.006, 18.36], [6.014, 2.001, 18.359], [6.014, 6.003, 18.36], [4.008, 8.005, 18.293], [4.01, 3.998, 18.385], [0.002, 8.007, 18.402], [0.002, 3.999, 18.334], [0.002, 5.995, 19.814], [0.002, 2.006, 19.814], [4.009, 6.014, 19.83], [4.01, 1.986, 19.829], [5.98, 8.009, 19.836], [6.021, 4.001, 19.846], [2.037, 8.01, 19.838], [1.998, 4.005, 19.846]]}}], "notes_on_the_results": {"notes": ["in cell 1 the two interfaces together are rich in the semiconductor's anions, as the search could choose among a face's endings and add atoms; a real contact with fewer to draw on could have another barrier", "the search could add or remove atoms at the chemical potentials given, as if from a reservoir, and the interface energy includes what that gained; had the two crystals been their only source, with pure elements left over, the same cells would give 1.09 J/m², or less if those elements reacted in turn", "the calculated gap is 0.2 to 0.4 eV narrower than the measured one"]}, "run_times": ["structure search with the learned potential PET-MAD, 2 runs (133 to 173 atoms): 532 to 1,016 s each on 16 vCPUs (AMD EPYC).", "r²SCAN relaxation in our DFT code (133 atoms): 197 s on 16 vCPUs (Intel Xeon).", "r²SCAN single point in our DFT code (133 atoms): 966 s on 16 vCPUs (AMD EPYC)."]}